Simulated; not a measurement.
{"formula": "In2TeSe2", "space_group": "I4_1md", "property": "Raman spectrum", "method": {"name": "harmonic modes at Γ, from force constants by displacements in r²SCAN+rVV10, and Born charges and Raman tensors by perturbation theory in r²SCAN, with Placzek's formula for a powder's areas at 532 nm and 300 K, off resonance", "program": "The DFT code, with our own scripts for the modes, their symmetries and their areas", "known_error": "In our tests on 40 insulators, half of 110 measured Raman lines were met within 1.4%, and nine in ten within 7%; the line of largest area was the one that is measured strongest in 8 of 10 crystals (whose spectra we took from memory), and no efficiency was set against a measured one."}, "notes": ["Strongest means of largest area. Widths aren't calculated, and a narrow line may stand taller.", "Only a few kinds of bond are examined in naming a mode's motion, so it may also stretch others.", "The values leave out spin–orbit coupling.", "The remaining notes are on the crystal's structure and ground state.", "The gap in r²SCAN+rVV10 is typically 20 to 30% too narrow, by our tests.", "With spin–orbit coupling a gap in r²SCAN+rVV10 is usually too narrow, so it needn't be nearer the real one than the gap without."], "caution": "Some of these results are doubtful; see the notes after them.", "values": {"lines_allowed_by_symmetry": 18, "strongest_line_cm-1": 147, "strongest_line_percent_of_area": 71, "strongest_line_efficiency_1e-9_per_cm_per_sr": 3800, "total_efficiency_1e-9_per_cm_per_sr": 5400, "lines": [{"frequency_cm-1": 29, "symmetry": "B2", "area_percent_of_strongest": null, "kinetic_energy_and_motion": "In 63%, Se 37%"}, {"frequency_cm-1": 37, "symmetry": "E", "area_percent_of_strongest": null, "kinetic_energy_and_motion": "Te 81%"}, {"frequency_cm-1": 40, "symmetry": "E", "area_percent_of_strongest": null, "kinetic_energy_and_motion": "In 54%, Te 26%, Se 20%"}, {"frequency_cm-1": 56, "symmetry": "B1", "area_percent_of_strongest": 7, "kinetic_energy_and_motion": "Te 53%, In 35%"}, {"frequency_cm-1": 65, "symmetry": "E", "area_percent_of_strongest": 2, "kinetic_energy_and_motion": "In 47%, Se 47%"}, {"frequency_cm-1": 87, "symmetry": "A1", "area_percent_of_strongest": 8, "kinetic_energy_and_motion": "In 51%, Te 30%, Se 19%"}, {"frequency_cm-1": 123, "symmetry": "B1", "area_percent_of_strongest": "<1", "kinetic_energy_and_motion": "Se 47%, In 46%"}, {"frequency_cm-1": 147, "symmetry": "A1", "area_percent_of_strongest": 100, "kinetic_energy_and_motion": "Se 50%, Te 38%"}, {"frequency_cm-1": 154, "symmetry": "E", "area_percent_of_strongest": 10, "kinetic_energy_and_motion": "Se 51%, Te 43%"}, {"frequency_cm-1": 156, "symmetry": "B2", "area_percent_of_strongest": 2, "kinetic_energy_and_motion": "Se 63%, In 37%; stretches In–Se"}, {"frequency_cm-1": 163, "symmetry": "B1", "area_percent_of_strongest": "<1", "kinetic_energy_and_motion": "Se 36%, Te 36%, In 28%; stretches In–Te"}, {"frequency_cm-1": 166, "symmetry": "E", "area_percent_of_strongest": 1, "kinetic_energy_and_motion": "In 47%, Se 41%; stretches In–Se"}, {"frequency_cm-1": 192, "symmetry": "A1", "area_percent_of_strongest": 4, "kinetic_energy_and_motion": "Se 70%, In 30%; stretches In–Se"}, {"frequency_cm-1": 198, "symmetry": "E", "area_percent_of_strongest": 3, "kinetic_energy_and_motion": "Se 61%, In 38%; stretches In–Se"}, {"frequency_cm-1": 205, "symmetry": "B1", "area_percent_of_strongest": "<1", "kinetic_energy_and_motion": "In 52%, Se 48%; stretches In–Se"}, {"frequency_cm-1": 213, "symmetry": "E", "area_percent_of_strongest": "<1", "kinetic_energy_and_motion": "In 51%, Se 42%; stretches In–Se"}, {"frequency_cm-1": 231, "symmetry": "A1", "area_percent_of_strongest": 3, "kinetic_energy_and_motion": "In 62%, Se 31%; stretches In–Se and In–Te"}, {"frequency_cm-1": 232, "symmetry": "B1", "area_percent_of_strongest": "<1", "kinetic_energy_and_motion": "Se 57%, In 38%; stretches In–Se"}], "optical_modes_by_where_symmetry_allows_them": {"Raman": "5B1 + 2B2", "Raman and infrared": "4A1 + 7E", "neither Raman nor infrared": "2A2"}, "mean_electronic_permittivity": 5.95}, "structure": {"cell": {"a": 7.698, "c": 11.441}, "sites": [["In", "8b", 0, 0.2301, 0], ["Te", "4a", 0, 0, 0.5944], ["Se", "8b", 0, 0.2458, 0.2265]], "relaxed_in": "r²SCAN+rVV10", "starting_structure": "a calculated one, made by putting other elements into a structure from the Materials Project or the Crystallography Open Database and relaxing it with the learned potential PET-OMat"}, "ground_state": {"method": "r²SCAN+rVV10", "program": "dft", "energy_above_hull_meV_per_atom": 9, "magnetic_order": "none"}, "notes_on_the_results": {"notes": ["Its lines under 50 cm⁻¹ aren't counted among the strongest, in the shares or in the efficiencies. They lie close to the laser's own line, and their areas go nearly as the inverse square of an unsure frequency. As calculated, and in percent of the strongest line above 50 cm⁻¹, those areas are 12 at 29, 3 at 37 and 13 at 40 cm⁻¹.", "In the vibration at 147 cm⁻¹, with the largest move of an atom taken as 0.1 Å, the first-order changes of length include +0.02 to +0.06 Å for In–Se (2.59 to 2.65 Å long, and changing most at 2.59) and +0.10 Å for In–Te (2.74 Å long).", "With a least direct gap of only 1.77 eV in r²SCAN+rVV10, the Raman strengths are rough, and in our test a gap of 1.2 eV gave ZnO the wrong strongest line. They grow fast as a gap narrows, so any error in the gap shows in them, and a laser of 2.33 eV that is near the real gap, or above it, gives other strengths, by resonance.", "Polar modes are given at their transverse frequencies, with only the Raman area that is scattered within about 15 cm⁻¹ of those. Their longitudinal and oblique waves scatter at other frequencies, up to 239 cm⁻¹, and are left out of the lines, the total and the shares.", "A separate calculation of its harmonic spectrum, by frozen waves, found no imaginary mode at its own wavevectors."]}, "run_times": {"this_property": ["r²SCAN+rVV10 finite-difference Γ-point phonons with their ground state (10 atoms, 75 k-points): 68 s on 16 vCPUs (AMD EPYC).", "r²SCAN DFPT permittivity and Born charges with their ground state (10 atoms, 75 k-points, further k-points of its own for the field's response): 31 s on 16 vCPUs (AMD EPYC).", "r²SCAN DFPT Raman tensors and χ⁽²⁾ with their ground state (10 atoms, 3×3×3 k-mesh, 5×5×5 k-mesh for the density and further k-points of its own for the field's response): 7.7 min on 16 vCPUs (AMD EPYC).", "Together these used 2.5 vCPU-hours."]}}